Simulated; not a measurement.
{"series": "recombinative desorption, as the cover of the other sites changes (reaction: H* + H* → H₂(g); crystal: Si₀.₅Ge₀.₅; face: (001)-2×1; strain: that of growth on Si; at the two atoms of one dimer (Si–H and Ge–H))", "what_changes": "the cover of the other sites", "about": "These values are gathered from the members' own records, and the series may have further members that aren't given here. A pair of members is compared in the methods that have both. The methods disagree on it if two put it in opposite orders, each by more than any stated margin, and it's otherwise too close to tell if one is within that margin. Signs are counted likewise. A percentage is null where the mean size is within the margin. Agreement between methods doesn't show that they're right.", "quantities": [{"quantity": "the barrier from the lowest earlier minimum on the surface to the saddle, in eV", "methods_and_checks": [{"for": ["H"], "about": "Plane-wave PAW DFT on slabs in the DFT code, with no zero-point terms. A learned potential proposed the structures, r²SCAN+rVV10 converged them, and any other method is a single point on those. This sort of step missed our check against measurements. Against 6 measured barriers to the desorption of H₂ from Si, Ge and diamond, and of HCl and HBr from Ge, with zero-point terms added and the lowest of our mechanisms for each, r²SCAN+rVV10 was off by 0.33 eV on average (15% of their mean size), and too high in 4. On the same structures the error was 0.34 eV (15%) in HSE06-D3(BJ), 0.43 eV (19%) in rev-vdW-DF2, 0.49 eV (21%) in RPBE. Of 8 differences over 0.3 eV between those cases, r²SCAN+rVV10 had the right sign in 8, and was off by 0.63 eV (39%) on average. Most of the references rest on desorption peaks with an assumed prefactor, and are uncertain by about 15%. The largest misses, on diamond, are each for one mechanism. RPBE has no dispersion term, so can put a state that dispersion binds, as it does a large adsorbed molecule, far too high. The methods' agreement is therefore also counted without it. A value “on a cluster” is a hybrid's on the slab, corrected to the named method on a cluster that is cut from it, and so isn't independent of that hybrid's."}, {"for": ["none"], "about": "Plane-wave PAW DFT on slabs in the DFT code, with no zero-point terms. A learned potential proposed the structures, r²SCAN+rVV10 converged them, and any other method is a single point on those. This sort of step missed our check against measurements. Against 6 measured barriers to the desorption of H₂ from Si, Ge and diamond, and of HCl and HBr from Ge, with zero-point terms added and the lowest of our mechanisms for each, r²SCAN+rVV10 was off by 0.33 eV on average (15% of their mean size), and too high in 4. On the same structures the error was 0.34 eV (15%) in HSE06-D3(BJ), 0.43 eV (19%) in rev-vdW-DF2, 0.49 eV (21%) in RPBE. Of 8 differences over 0.3 eV between those cases, r²SCAN+rVV10 had the right sign in 8, and was off by 0.63 eV (39%) on average. Most of the references rest on desorption peaks with an assumed prefactor, and are uncertain by about 15%. The largest misses, on diamond, are each for one mechanism. RPBE has no dispersion term, so can put a state that dispersion binds, as it does a large adsorbed molecule, far too high. The methods' agreement is therefore also counted without it."}], "members": [{"member": "H", "note": "Its own record lists a doubt.", "r²SCAN+rVV10": 2.24, "HSE06-D3(BJ)": 2.23, "rev-vdW-DF2": 1.98, "RPBE": 2.01, "ωB97M-V on a cluster": 2.44}, {"member": "none", "note": "Its own record lists a doubt.", "r²SCAN+rVV10": 1.98, "HSE06-D3(BJ)": 1.95, "rev-vdW-DF2": 1.72, "RPBE": 1.74}], "agreement": {"margin": 0.03, "all methods but RPBE and ωB97M-V on a cluster": {"on_each_member's_sign": {"agree": 2, "disagree": 0}, "on_each_pair's_order": {"agree": 1, "disagree": 0}}, "all methods": {"on_each_member's_sign": {"agree": 2, "disagree": 0}, "on_each_pair's_order": {"agree": 1, "disagree": 0}}, "HSE06-D3(BJ) against r²SCAN+rVV10": {"on_each_member's_sign": {"agree": 2, "disagree": 0}, "on_each_pair's_order": {"agree": 1, "disagree": 0}, "mean_difference": -0.02, "mean_absolute_difference_as_percent_of_the_mean_size": 0.9, "mean_absolute_difference_in_changes_between_members_as_percent_of_their_mean_size": 7.7}, "rev-vdW-DF2 against r²SCAN+rVV10": {"on_each_member's_sign": {"agree": 2, "disagree": 0}, "on_each_pair's_order": {"agree": 1, "disagree": 0}, "mean_difference": -0.26, "mean_absolute_difference_as_percent_of_the_mean_size": 12.3, "mean_absolute_difference_in_changes_between_members_as_percent_of_their_mean_size": 0.0}, "RPBE against r²SCAN+rVV10": {"on_each_member's_sign": {"agree": 2, "disagree": 0}, "on_each_pair's_order": {"agree": 1, "disagree": 0}, "mean_difference": -0.235, "mean_absolute_difference_as_percent_of_the_mean_size": 11.1, "mean_absolute_difference_in_changes_between_members_as_percent_of_their_mean_size": 3.8}}}, {"quantity": "the largest rise on the whole way from the reactants to the products, any desorption included, in eV", "methods_and_checks": [{"for": ["H"], "about": "Plane-wave PAW DFT on slabs in the DFT code, with no zero-point terms. A learned potential proposed the structures, r²SCAN+rVV10 converged them, and any other method is a single point on those. This sort of step missed our check against measurements. Against 6 measured barriers to the desorption of H₂ from Si, Ge and diamond, and of HCl and HBr from Ge, with zero-point terms added and the lowest of our mechanisms for each, r²SCAN+rVV10 was off by 0.33 eV on average (15% of their mean size), and too high in 4. On the same structures the error was 0.34 eV (15%) in HSE06-D3(BJ), 0.43 eV (19%) in rev-vdW-DF2, 0.49 eV (21%) in RPBE. Of 8 differences over 0.3 eV between those cases, r²SCAN+rVV10 had the right sign in 8, and was off by 0.63 eV (39%) on average. Most of the references rest on desorption peaks with an assumed prefactor, and are uncertain by about 15%. The largest misses, on diamond, are each for one mechanism. RPBE has no dispersion term, so can put a state that dispersion binds, as it does a large adsorbed molecule, far too high. The methods' agreement is therefore also counted without it. A value “on a cluster” is a hybrid's on the slab, corrected to the named method on a cluster that is cut from it, and so isn't independent of that hybrid's."}, {"for": ["none"], "about": "Plane-wave PAW DFT on slabs in the DFT code, with no zero-point terms. A learned potential proposed the structures, r²SCAN+rVV10 converged them, and any other method is a single point on those. This sort of step missed our check against measurements. Against 6 measured barriers to the desorption of H₂ from Si, Ge and diamond, and of HCl and HBr from Ge, with zero-point terms added and the lowest of our mechanisms for each, r²SCAN+rVV10 was off by 0.33 eV on average (15% of their mean size), and too high in 4. On the same structures the error was 0.34 eV (15%) in HSE06-D3(BJ), 0.43 eV (19%) in rev-vdW-DF2, 0.49 eV (21%) in RPBE. Of 8 differences over 0.3 eV between those cases, r²SCAN+rVV10 had the right sign in 8, and was off by 0.63 eV (39%) on average. Most of the references rest on desorption peaks with an assumed prefactor, and are uncertain by about 15%. The largest misses, on diamond, are each for one mechanism. RPBE has no dispersion term, so can put a state that dispersion binds, as it does a large adsorbed molecule, far too high. The methods' agreement is therefore also counted without it."}], "members": [{"member": "H", "note": "Its own record lists a doubt.", "r²SCAN+rVV10": 2.24, "HSE06-D3(BJ)": 2.23, "rev-vdW-DF2": 1.98, "RPBE": 2.01, "ωB97M-V on a cluster": 2.44}, {"member": "none", "note": "Its own record lists a doubt.", "r²SCAN+rVV10": 1.98, "HSE06-D3(BJ)": 1.95, "rev-vdW-DF2": 1.72, "RPBE": 1.74}], "agreement": {"margin": 0.03, "all methods but RPBE and ωB97M-V on a cluster": {"on_each_member's_sign": {"agree": 2, "disagree": 0}, "on_each_pair's_order": {"agree": 1, "disagree": 0}}, "all methods": {"on_each_member's_sign": {"agree": 2, "disagree": 0}, "on_each_pair's_order": {"agree": 1, "disagree": 0}}, "HSE06-D3(BJ) against r²SCAN+rVV10": {"on_each_member's_sign": {"agree": 2, "disagree": 0}, "on_each_pair's_order": {"agree": 1, "disagree": 0}, "mean_difference": -0.02, "mean_absolute_difference_as_percent_of_the_mean_size": 0.9, "mean_absolute_difference_in_changes_between_members_as_percent_of_their_mean_size": 7.7}, "rev-vdW-DF2 against r²SCAN+rVV10": {"on_each_member's_sign": {"agree": 2, "disagree": 0}, "on_each_pair's_order": {"agree": 1, "disagree": 0}, "mean_difference": -0.26, "mean_absolute_difference_as_percent_of_the_mean_size": 12.3, "mean_absolute_difference_in_changes_between_members_as_percent_of_their_mean_size": 0.0}, "RPBE against r²SCAN+rVV10": {"on_each_member's_sign": {"agree": 2, "disagree": 0}, "on_each_pair's_order": {"agree": 1, "disagree": 0}, "mean_difference": -0.235, "mean_absolute_difference_as_percent_of_the_mean_size": 11.1, "mean_absolute_difference_in_changes_between_members_as_percent_of_their_mean_size": 3.8}}}, {"quantity": "the reaction energy, in eV", "methods_and_checks": [{"for": ["H"], "about": "Plane-wave PAW DFT on slabs in the DFT code, with no zero-point terms. A learned potential proposed the structures, r²SCAN+rVV10 converged them, and any other method is a single point on those. This sort of step missed our check against measurements. Against 6 measured barriers to the desorption of H₂ from Si, Ge and diamond, and of HCl and HBr from Ge, with zero-point terms added and the lowest of our mechanisms for each, r²SCAN+rVV10 was off by 0.33 eV on average (15% of their mean size), and too high in 4. On the same structures the error was 0.34 eV (15%) in HSE06-D3(BJ), 0.43 eV (19%) in rev-vdW-DF2, 0.49 eV (21%) in RPBE. Of 8 differences over 0.3 eV between those cases, r²SCAN+rVV10 had the right sign in 8, and was off by 0.63 eV (39%) on average. Most of the references rest on desorption peaks with an assumed prefactor, and are uncertain by about 15%. The largest misses, on diamond, are each for one mechanism. RPBE has no dispersion term, so can put a state that dispersion binds, as it does a large adsorbed molecule, far too high. The methods' agreement is therefore also counted without it. A value “on a cluster” is a hybrid's on the slab, corrected to the named method on a cluster that is cut from it, and so isn't independent of that hybrid's."}, {"for": ["none"], "about": "Plane-wave PAW DFT on slabs in the DFT code, with no zero-point terms. A learned potential proposed the structures, r²SCAN+rVV10 converged them, and any other method is a single point on those. This sort of step missed our check against measurements. Against 6 measured barriers to the desorption of H₂ from Si, Ge and diamond, and of HCl and HBr from Ge, with zero-point terms added and the lowest of our mechanisms for each, r²SCAN+rVV10 was off by 0.33 eV on average (15% of their mean size), and too high in 4. On the same structures the error was 0.34 eV (15%) in HSE06-D3(BJ), 0.43 eV (19%) in rev-vdW-DF2, 0.49 eV (21%) in RPBE. Of 8 differences over 0.3 eV between those cases, r²SCAN+rVV10 had the right sign in 8, and was off by 0.63 eV (39%) on average. Most of the references rest on desorption peaks with an assumed prefactor, and are uncertain by about 15%. The largest misses, on diamond, are each for one mechanism. RPBE has no dispersion term, so can put a state that dispersion binds, as it does a large adsorbed molecule, far too high. The methods' agreement is therefore also counted without it."}], "members": [{"member": "H", "note": "Its own record lists a doubt.", "r²SCAN+rVV10": 1.77, "HSE06-D3(BJ)": 1.76, "rev-vdW-DF2": 1.38, "RPBE": 1.25, "ωB97M-V on a cluster": 1.86}, {"member": "none", "note": "Its own record lists a doubt.", "r²SCAN+rVV10": 1.56, "HSE06-D3(BJ)": 1.52, "rev-vdW-DF2": 1.18, "RPBE": 1.04}], "agreement": {"margin": 0.03, "all methods but RPBE and ωB97M-V on a cluster": {"on_each_member's_sign": {"agree": 2, "disagree": 0}, "on_each_pair's_order": {"agree": 1, "disagree": 0}}, "all methods": {"on_each_member's_sign": {"agree": 2, "disagree": 0}, "on_each_pair's_order": {"agree": 1, "disagree": 0}}, "HSE06-D3(BJ) against r²SCAN+rVV10": {"on_each_member's_sign": {"agree": 2, "disagree": 0}, "on_each_pair's_order": {"agree": 1, "disagree": 0}, "mean_difference": -0.025, "mean_absolute_difference_as_percent_of_the_mean_size": 1.5, "mean_absolute_difference_in_changes_between_members_as_percent_of_their_mean_size": 14.3}, "rev-vdW-DF2 against r²SCAN+rVV10": {"on_each_member's_sign": {"agree": 2, "disagree": 0}, "on_each_pair's_order": {"agree": 1, "disagree": 0}, "mean_difference": -0.385, "mean_absolute_difference_as_percent_of_the_mean_size": 23.1, "mean_absolute_difference_in_changes_between_members_as_percent_of_their_mean_size": 4.8}, "RPBE against r²SCAN+rVV10": {"on_each_member's_sign": {"agree": 2, "disagree": 0}, "on_each_pair's_order": {"agree": 1, "disagree": 0}, "mean_difference": -0.52, "mean_absolute_difference_as_percent_of_the_mean_size": 31.2, "mean_absolute_difference_in_changes_between_members_as_percent_of_their_mean_size": 0.0}}}]}